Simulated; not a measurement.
{"formula": "BaAl4O7", "space_group": "Pnma", "property": "point defect", "of": {"defect": "interstitial H"}, "method": {"name": "DD-RSH-CAM supercell at one k-point, with the atoms held where r²SCAN left them after a search in PBEsol, and corrected for its size", "program": "VASP 6.6.1, with our DFT code for the band gap and the permittivities, and pydefect 0.10.1 for the correction", "known_error": "Hydrogen's levels were 0.13 eV from measured ones on average in eight semiconductors, though in wide gaps it came out deep where a shallow state is also seen."}, "notes": ["Charges from +1 to −1 were calculated, in a supercell of 96 atoms whose images lie 9.8 Å apart. There, at one mean-value k-point, away from Γ, VASP relaxed eleven defect structures with PBEsol, and then, with r²SCAN, the best at each charge that the defect held. A relaxation stops, often at its first step in the second functional, once it is predicted to gain under 4 meV more in the first or 8 meV in the second, and that gain is counted. One that runs out of steps may have up to 50 meV left. The size correction (after Kumagai and Oba) uses a static permittivity of 8.6 to 16.8 by axis.", "Only its likeliest places were calculated, so a lower one may have been missed. Only the nearest neighbours are listed, so longer bonds may be left out.", "In our tests on nine oxides of Zn, Cd or main-group metals, DD-RSH-CAM's gap was always wider than the measured one, by 0.7 eV on average. So this gap may be too wide, and levels may lie nearer one edge or both than is given.", "The remaining notes are on the crystal's structure and ground state.", "The gap in r²SCAN is typically 20 to 30% too narrow, by our tests."], "caution": "Some of these results are doubtful; see the notes after them.", "structure": {"cell": {"a": 10.264, "b": 12.891, "c": 4.898}, "sites": [["Ba", "4c", 0.1664, 0.25, 0.2266], ["Al", "8d", 0.0922, 0.6319, 0.2937], ["Al", "8d", 0.1569, 0.0016, 0.7997], ["O", "4c", 0.3384, 0.25, 0.7082], ["O", "8d", 0.0693, 0.1162, 0.8024], ["O", "8d", 0.1097, 0.6134, 0.6454], ["O", "8d", 0.1899, 0.5312, 0.1453]], "relaxed_in": "r²SCAN", "starting_structure": "a calculated one from the Materials Project"}, "values": {"host_band_gap_eV": 8.36, "stable_charges": null, "transition_levels": [{"charges": "+1/-1", "above_valence_band_eV": null, "below_conduction_band_eV": null}]}, "ground_state": {"method": "r²SCAN", "program": "our DFT code", "energy_above_hull_meV_per_atom": 40, "magnetic_order": "none"}, "notes_on_the_results": {"notes": ["VASP then ran DD-RSH-CAM on two of the defect's structures and on the perfect cell, with the atoms held. Those are the states that were stable in r²SCAN or might become so, and the hybrid hasn't tested any other charge. The valence-band top is the perfect cell's highest level, moved by r²SCAN's step from its k-point to the true top, and the gap of 8.4 eV is DD-RSH-CAM's by our DFT code. DD-RSH-CAM's share of exact exchange falls from 100% at short range to 36% at long range, which is the inverse of the crystal's electronic permittivity, and is half way between at 0.4 Å.", "As the Fermi level rises through the gap, the defect's charge seems to go from +1 to −1. (+1/−1) isn't settled: at a charge of 0, the search for a trapped electron found only one that has at most a quarter of its orbital on any one atom, and whose depth this method can't give. Such a carrier can still be a small polaron that one atom shares with its neighbours. By r²SCAN or r²SCAN+rVV10, with the self-interaction taken out, most that we examined had over two thirds of their orbital on seven atoms. Whatever that state's energy, the charges +1 and −1 cross 5.94 eV above the valence-band top and 2.41 eV below the conduction-band bottom, so the donor level is at least that deep. The charge of −1 may not be stable at all, since the state at a charge of 0 may lie lower.", "Counting from the valence-band top, the study from r²SCAN's energies, in HSE06's gap of 6.0 eV, has (+1/−1) unsettled at 4.23 eV.", "At a charge of +1, it has 1 O at 1.01 Å. At a charge of −1, it has 2 Al at 1.81 Å and 1 Ba at 2.47 Å.", "The remaining notes are on the crystal's structure and ground state.", "The crystal's relaxation began in space group Pmc2_1 with 48 atoms in the primitive cell, and ended within 0.03 Å of the higher symmetry of space group Pnma.", "Another structure of this formula, one built by analogy with a form of SrAl₄O₇, in space group C2/c, lies 24 meV per atom below the crystal."]}, "run_times": {"this_property": ["Our DFT code, r²SCAN DFPT permittivity and Born charges with their ground state (48 atoms, 16 k-points, further k-points of its own for the field's response): 36 s on 16 vCPUs (AMD EPYC).", "Our DFT code, RPA@r²SCAN dielectric matrix at one q-point with its ground state (48 atoms, 2 k-points, 2,704 empty bands, 100 eV screening cutoff): 3.2 min on 16 vCPUs (AMD EPYC).", "Our DFT code, DD-RSH-CAM single point (48 atoms, 8 k-points): 2.0 min on 32 vCPUs (AMD EPYC).", "Our DFT code, DD-RSH-CAM's screened stand-in single point with band energies (48 atoms, 8 k-points, bands at 1 k-point): 2.4 min on 32 vCPUs (AMD EPYC).", "Our DFT code, r²SCAN single point (48 atoms, 16 k-points): 42 s on 4 vCPUs (Intel Xeon).", "Our DFT code, r²SCAN single point (48 atoms, 72 k-points): 41 s on 16 vCPUs (Intel Xeon).", "Our DFT code, HSE06 single point with band energies (48 atoms, 8 k-points, bands at 1 k-point): 91 s on 32 vCPUs (AMD EPYC).", "Our DFT code, r²SCAN single point with band energies (48 atoms, 32 k-points, bands at 4 k-points): 15 s on 16 vCPUs (AMD EPYC).", "Our DFT code, r²SCAN DFPT Γ-point phonons, permittivity and Born charges with their ground state (48 atoms, 16 k-points, further k-points of its own for the field's response): 4.8 min on 16 vCPUs (Intel Xeon).", "pydefect, finite-size charge corrections, 17 runs: 2 to 4 s each on 4 vCPUs, summing to 40 s.", "Its runs, timed or not, include those on the perfect crystal, and the semilocal search for the defect's structures."]}}